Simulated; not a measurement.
{"formula": "CuHPO4", "space_group": "R-3", "property": "refractive index and optical absorption", "method": {"name": "r²SCAN by independent particles, moved to HSE06's gap, without excitons, local fields, phonons or spin–orbit coupling", "program": "dft", "known_error": "We have no test on magnets, and in our tests on 54 other crystals with direct gaps over 1.2 eV, it missed the refractive index measured below the gap by 3% on average."}, "notes": ["The onsets share the error of HSE06's gap. In our tests on nine magnetic oxides of copper, HSE06's gap was always wider than the measured one, by 1.4 eV on average.", "The remaining notes are on the crystal's structure and ground state.", "r²SCAN can choose the wrong magnetic order, or give one to a crystal that really has none."], "caution": "Some of these results are doubtful; see the notes after them.", "structure": {"cell": {"a": 16.051, "c": 6.656}, "sites": [["Cu", "18f", 0.0111, 0.2625, 0.1769], ["H", "18f", 0.0239, 0.8574, 0.2943], ["P", "18f", 0.0655, 0.4997, 0.2494], ["O", "18f", 0.0091, 0.6057, 0.7205], ["O", "18f", 0.025, 0.5658, 0.3095], ["O", "18f", 0.0464, 0.1788, 0.7263], ["O", "18f", 0.085, 0.234, 0.3632]], "relaxed_in": "r²SCAN", "starting_structure": "a measured one from the Crystallography Open Database"}, "values": {"refractive_index_at_long_wavelengths": 1.61, "electronic_permittivity": 2.61, "refractive_index_at_589_nm": 1.64, "refractive_index_at_589_nm_by_polarisation": {"across c": 1.63, "along c": 1.66}, "birefringence_at_long_wavelengths": 0.025, "birefringence_at_589_nm": 0.029, "abbe_number": 37, "onset_of_direct_absorption_at_1_per_μm_eV": 4.23, "onset_above_band_gap_eV": 0.05, "onset_of_direct_absorption_at_10_per_μm_eV": 4.62, "direct_absorption_at_589_nm_per_μm": 0, "efficiency_of_an_ideal_solar_cell_0.5_μm_thick_by_direct_absorption_percent": 0.0}, "ground_state": {"method": "r²SCAN", "program": "dft", "energy_above_hull_meV_per_atom": 0, "magnetic_order": "antiferromagnetic"}, "notes_on_the_results": {"notes": ["Every transition is moved up by 2.55 eV, which makes the least direct gap 4.22 eV, as in HSE06. The band gap in HSE06 is 4.18 eV, and without phonons nothing is absorbed between the two.", "The transition across r²SCAN's least direct gap is forbidden or nearly so: its Kane energy 2|p|²/m is under 0.01 eV. No transition at that point up to 3.0 eV higher has a mean Kane energy of 1 eV.", "Up to 11 eV, the mean ε₂, smoothed by 0.1 eV, has 5 peaks, of which the lowest in energy and the most prominent are 0.88 at 4.7 eV, 1.0 at 5.8 eV, 0.98 at 6.4 eV and 0.61 at 8.6 eV.", "The shift exceeds the gap that it corrects, so the strength of the absorption near the edge is uncertain. Where that absorption is strong, the index is uncertain too, even at long wavelengths. In a magnet one shift for all transitions is crude, and those within an ion's own shell, which colour many such crystals, are missing.", "The remaining notes are on the crystal's structure and ground state.", "Without a U, the gap in r²SCAN of a compound with moments on an open d shell can be several times too narrow."]}, "run_times": {"this_property": ["HSE06 single point with band energies (84 atoms, 4 k-points, bands at 3 k-points, spin-polarised): 2.5 min on 32 vCPUs (AMD EPYC).", "r²SCAN single point with independent-particle optics (84 atoms, 54 k-points, 518 bands, k·p interpolation between the k-points, spin-polarised): 3.9 min on 16 vCPUs (AMD EPYC).", "r²SCAN single point with independent-particle optics (84 atoms, 54 k-points, 1 k-point for the optics, 113 empty bands, spin-polarised): 3.7 min on 16 vCPUs (AMD EPYC).", "Together these used 3.3 vCPU-hours."]}}